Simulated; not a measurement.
{"formula": "BeSiAs2", "space_group": "I-42d", "property": "Seebeck coefficient against doping and temperature", "of": {"carriers": "holes"}, "method": {"name": "Boltzmann equation at a constant relaxation time, on r²SCAN's bands with spin–orbit coupling", "program": "The DFT code and BoltzTraP2 26.3.1"}, "notes": ["BoltzTraP2 interpolated the bands from 343 k-points that symmetry leaves distinct, and misses further points near the edges by about 1 meV.", "Each mass is that of one parabolic band with as many holes and the same conductivity or Seebeck coefficient.", "The values without an axis are for grains of all orientations side by side.", "While one sign of carrier conducts, the coefficient depends on how the relaxation time changes with energy, and not on its length. The second set of values has scattering in proportion to the density of states, which in doped crystals missed measurements by more, nearly always falling short, and sometimes had the wrong sign.", "Doping only moves the Fermi level in the static crystal's bands, which is crude at 10²¹ per cm³. Phonon drag and polarons are left out, and whether the crystal can be so doped or so heated isn't calculated.", "The remaining notes are on the crystal's structure and ground state.", "The gap in r²SCAN is typically 20 to 30% too narrow, by our tests."], "caution": "Some of these results are doubtful; see the notes after them.", "values": {"net_doping_per_cm3": [1e+18, 1e+19, 1e+20, 1e+21], "seebeck_coefficient_microvolt_per_K": {"300 K": [447, 256, 110, 39], "600 K": [566, 370, 194, 74], "900 K": [634, 441, 253, 106]}, "seebeck_coefficient_with_scattering_by_density_of_states_microvolt_per_K": {"300 K": [369, 184, 55, 19], "600 K": [480, 285, 119, 38], "900 K": [546, 352, 172, 57]}, "seebeck_coefficient_by_axis_microvolt_per_K": {"a": {"300 K": [446, 255, 110, 39], "600 K": [566, 370, 194, 74], "900 K": [634, 441, 253, 106]}, "c": {"300 K": [448, 257, 110, 39], "600 K": [566, 370, 193, 75], "900 K": [634, 440, 253, 106]}}, "conductivity_over_relaxation_time_1e18_per_ohm_m_s": {"300 K": [0.072, 0.71, 6.5, 59], "600 K": [0.066, 0.66, 6.3, 58], "900 K": [0.063, 0.63, 6.2, 57]}, "conductivity_over_relaxation_time_by_axis_1e18_per_ohm_m_s": {"a": {"300 K": [0.072, 0.71, 6.5, 59], "600 K": [0.066, 0.66, 6.4, 58], "900 K": [0.063, 0.63, 6.2, 57]}, "c": {"300 K": [0.071, 0.7, 6.5, 58], "600 K": [0.066, 0.65, 6.3, 58], "900 K": [0.063, 0.62, 6.1, 57]}}, "undoped_seebeck_coefficient_microvolt_per_K": {"600 K": -64, "900 K": -34}, "undoped_seebeck_coefficient_with_scattering_by_density_of_states_microvolt_per_K": {"600 K": 215, "900 K": 115}, "undoped_seebeck_coefficient_by_axis_microvolt_per_K": {"a": {"600 K": -38, "900 K": -35}, "c": {"600 K": -113, "900 K": -30}}, "undoped_conductivity_over_relaxation_time_1e18_per_ohm_m_s": {"600 K": 5.1e-05, "900 K": 0.0056}, "undoped_conductivity_over_relaxation_time_by_axis_1e18_per_ohm_m_s": {"a": {"600 K": 5e-05, "900 K": 0.0056}, "c": {"600 K": 5.4e-05, "900 K": 0.0056}}, "undoped_carriers_of_each_sign_per_cm3": {"600 K": 380000000000000.0, "900 K": 4.3e+16}, "fermi_level_below_the_valence_band_top_eV": {"300 K": [-0.06, 0.0, 0.1, 0.36], "600 K": [-0.19, -0.07, 0.07, 0.35], "900 K": [-0.35, -0.17, 0.02, 0.33]}, "conductivity_mass_in_electron_masses": {"300 K": [0.39, 0.4, 0.43, 0.48], "600 K": [0.43, 0.43, 0.44, 0.48], "900 K": [0.45, 0.45, 0.46, 0.49]}, "seebeck_mass_in_electron_masses": {"300 K": [0.69, 0.71, 0.87, 1.3], "600 K": [0.88, 0.89, 0.98, 1.3], "900 K": [1.0, 1.0, 1.1, 1.3]}, "highest_power_factor_over_relaxation_time_1e10_W_per_m_K2_s": {"300 K": 9.2, "600 K": 33, "900 K": 65}, "doping_at_that_power_factor_per_cm3": {"300 K": 6e+20, "600 K": 7e+20, "900 K": 1e+21}, "seebeck_coefficient_at_that_power_factor_microvolt_per_K": {"300 K": 50, "600 K": 89, "900 K": 108}, "with_a_coefficient_of_at_least_100_microvolt_per_K": {"highest_power_factor_over_relaxation_time_1e10_W_per_m_K2_s": {"300 K": 8.1, "600 K": 33}, "doping_at_that_power_factor_per_cm3": {"300 K": 1e+20, "600 K": 5e+20}, "seebeck_coefficient_at_that_power_factor_microvolt_per_K": {"300 K": 100, "600 K": 100}}, "gap_of_these_bands_eV": 1.23}, "structure": {"cell": {"a": 5.334, "c": 10.646}, "sites": [["Be", "4a", 0, 0, 0], ["Si", "4b", 0, 0, 0.5], ["As", "8d", 0.2331, 0.25, 0.125]], "relaxed_in": "r²SCAN", "starting_structure": "a calculated one from the Materials Project"}, "ground_state": {"method": "r²SCAN", "program": "dft", "energy_above_hull_meV_per_atom": 0, "magnetic_order": "none"}, "notes_on_the_results": {"notes": ["The bands have a gap of 1.23 eV, against a gap of 1.32 eV without spin–orbit coupling.", "Within 0.3 eV of their top, the valence bands have maxima at Γ (one valley, shared by 2 bands) and at Γ (one valley, 0.29 eV lower).", "The undoped values hang on the gap, and the coefficient above all on the assumption that electrons and holes have the same relaxation time. At 600 and 900 K the two sets disagree even in its sign, so the bands alone don't settle it. At 600 and 900 K they hold only for a perfect crystal, since a real one's defects can outnumber so few carriers. At 600 K the coefficient can be tens of μV/K off, since the sums count no state over 18 kT from the Fermi level. At 300 K the gap is too wide for the sums to give them.", "The highest power factor is sought among the dopings of 10¹⁷ to 10²¹ per cm³ that give the coefficient the carriers' own sign, and leave the Fermi level within 0.5 eV of the gap. At 300 and 600 K its coefficient is under 100 μV/K in size, so the carriers' own conduction of heat would leave a poor thermoelectric."], "on_the_method": {"known_error": "In our only tests with gaps over 1 eV in r²SCAN, on three oxides and TiCoSb, whose gaps reach 2.2 eV, it fell short of all 14 measured coefficients, typically by a third."}}, "run_times": {"this_property": ["r²SCAN+SOC single point with band energies, 4 runs (8 atoms, 75 k-points): from 11 s (bands at 51 k-points) to 29 s (bands at 187 k-points) on 16 vCPUs (AMD EPYC), summing to 68 s.", "BoltzTraP2, band interpolation and Boltzmann transport (8 atoms, 16 bands, 343 irreducible k-points): 18 s on 4 vCPUs (AMD EPYC).", "BoltzTraP2, band interpolation and search for valleys (8 atoms, 16 bands, 343 irreducible k-points): 27 s on 4 vCPUs (AMD EPYC).", "Together these used 21 vCPU-minutes."]}}